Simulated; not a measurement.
{"formula": "ZrIrPdSn", "space_group": "F-43m", "property": "Bader charges", "method": {"name": "r²SCAN, with Bader's analysis of the density", "program": "our DFT code", "known_error": "In our tests on over 100 crystals, our DFT code's and VASP's mean charges of an element differed by 0.01 e in the median, and by about 0.3 e at most, in perchlorates, where our DFT code's match a calculation with all the electrons."}, "notes": ["A Bader charge is not an oxidation state: in a salt it's usually smaller, and in an alloy it also counts how the atoms share the space.", "Our own script averages the atoms' charges, and gives any maximum of the density on a bond between two like atoms of a non-metal or metalloid to those atoms.", "Electrons between the atoms, as in an electride, count as an atom's unless the density has a maximum there.", "The values leave out spin–orbit coupling."], "structure": {"cell": {"a": 6.56}, "sites": [["Zr", "4a", 0, 0, 0], ["Ir", "4c", 0.25, 0.25, 0.25], ["Pd", "4d", 0.75, 0.75, 0.75], ["Sn", "4b", 0.5, 0.5, 0.5]], "relaxed_in": "r²SCAN", "starting_structure": "a calculated one from the Alexandria database"}, "values": {"mean_charges_e": {"Zr": 1.75, "Ir": -1.53, "Pd": -0.68, "Sn": 0.46}, "mean_basin_volumes_Å3": {"Zr": 12.8, "Ir": 22.6, "Pd": 17.9, "Sn": 17.3}}, "ground_state": {"method": "r²SCAN", "program": "our DFT code", "energy_above_hull_meV_per_atom": 99, "magnetic_order": "none"}, "run_times": {"this_property": ["Our DFT code, r²SCAN single point with Bader charges (4 atoms, 14×14×14 k-mesh): 16 s on 4 vCPUs (Intel Xeon)."]}}